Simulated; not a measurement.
{"formula": "TiNi2Cu", "space_group": "I4/mmm", "property": "optical response and colour of a metal", "method": {"name": "r²SCAN", "program": "dft", "known_error": "In our tests on 21 metals, its reflectance near 633 nm missed the measured one by 4 percentage points in the median, but by 19 to 28 in copper, TiN and AuAl₂, and in an earlier test by 38 in VN."}, "notes": ["The spectrum is that of independent particles, without local fields or spin–orbit coupling. The free electrons' damping isn't calculated, but taken as 0.1 eV. The transitions between bands are smeared by 0.1 eV, and their lifetimes, which would smooth peaks and dips, are left out.", "A reflectance is a flat surface's at normal incidence, and the colour is that of its mirror reflection in daylight. They and ε are means over polarisations. The film is free-standing and has that mean ε, and the sunlight is AM1.5G. The sphere is far smaller than the wavelength, and a value for a range is a mean over photon energy.", "r²SCAN puts the filled d bands of Cu too high, so any transitions from them begin too low, in a true metal by some tenths of an eV.", "The lowest plasmon is taken as the first energy at which ε₁ rises through zero with an ε₂ under 2, or under 5 if that zero is sharp. The strongest peak of energy loss can lie far higher. Over 8 eV ε₁ often grazes zero, so the plasmon can be many eV wide, and another zero could have counted. Its energy hasn't been tested against measurement."], "values": {"unscreened_plasma_energy_of_free_electrons_eV": 4.33, "least_unscreened_plasma_energy_over_polarisations_eV": 3.94, "polarisation_of_plasmon_and_onset": "along c", "lowest_plasmon_eV": 13.24, "interband_onset_eV": 0.46, "reflectance_percent": {"450 nm": 57, "550 nm": 57, "633 nm": 58, "650 nm": 58}, "permittivity_at_633_nm": {"ε1": 8.4, "ε2": 32}, "interband_ε2": {"0.5 eV": 2.1, "0.75 eV": 8.0, "1 eV": 27, "1.25 eV": 38, "1.5 eV": 30, "2 eV": 32, "3 eV": 24, "5 eV": 8.4}, "colour_CIELAB": {"L*": 80, "a*": 0, "b*": 0, "C*": 1}, "sunlight_absorbed_by_an_opaque_piece_percent": 43, "daylight_through_a_10_nm_film_percent": 15, "width_of_hyperbolic_range_eV": 0.03, "absorption_of_a_small_sphere_in_water_um2_per_um3": {"400 to 700 nm": 9.4, "700 to 1350 nm": 3.2}, "mean_interband_ε2_from_800_to_2500_nm": 22}, "structure": {"cell": {"a": 3.657, "c": 7.039}, "sites": [["Ti", "2a", 0, 0, 0], ["Ni", "4d", 0, 0.5, 0.25], ["Cu", "2b", 0, 0, 0.5]], "relaxed_in": "r²SCAN", "starting_structure": "a calculated one from the Alexandria database"}, "ground_state": {"method": "r²SCAN", "program": "dft", "energy_above_hull_meV_per_atom": 9, "magnetic_order": "none"}, "notes_on_the_results": {"notes": ["The free electrons' plasma energy is 4.33 eV (3.9 across c and 5.0 along c). The plasmon is given for light polarised along c, where the crystal conducts best. That polarisation's ε₁ first rises through zero at 0.76 eV, but with an ε₂ of 12 that is too damped to count as a plasmon. The lowest zero that is sharp, or has little loss, is the plasmon at 13.24 eV. By axis, the lowest plasmons are: 7.17 eV (a zero at 0.58 eV is too damped) across c and none under 8 eV (a zero at 0.76 eV is too damped) along c.", "Up to 8 eV, the mean ε₂ of the transitions between bands has local peaks of 40 at 1.2 eV and 5.3 at 7.4 eV. For light polarised along c, the ε₂ of the transitions between bands first reaches 1 at 0.46 eV. A clear window, in which it stays under 1 just above the plasmon, is looked for only where the plasmon lies under 5 eV.", "The absorption of a small sphere of it in water has no strong, clear peak between 0.5 and 5 eV, but rises to 56 μm² per μm³ by 5 eV. The sphere's plasmon needs ε₁ near −3.5 and a small ε₂.", "From 2.34 eV to 3.37 eV, ε₁ is negative for one polarisation and positive for another, and that is the widest of several such stretches. But to count as hyperbolic it has to be larger in size than ε₂ in both, and no such range is 0.05 eV wide. Within that stretch it comes nearest at 3.20 eV, where ε is −3.2 + 22i across c and 3.3 + 25i along c."]}, "run_times": {"this_property": ["r²SCAN single point with independent-particle optics (4 atoms, 1,200 k-points, 300-point k-mesh for the optics, 65 bands, k·p interpolation between the k-points): 39 s on 4 vCPUs (AMD EPYC)."]}}